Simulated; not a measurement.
{"formula": "Sc6NiTe2", "space_group": "P-62m", "property": "surface energy and work function", "of": {"face": "(1 0 -1 0)", "termination": "Sc, with Te at 0.39 Å beneath it as cut"}, "method": {"name": "r²SCAN on a slab", "program": "dft", "known_error": "In our r²SCAN tests on four faces of Fe and Ni, work functions were 0.25 to 1.0 eV too low, and Fe's mean surface energy matched measurement; other magnets' are untested."}, "notes": ["Those differ slightly, which adds to the error of any difference between the runs, and can by itself fail a check.", "The slab was started in the crystal's magnetic order, and no other was tried at the face.", "The surface stress is rough: in our test on one face of a metal, it went from 0.8 to 1.9 N/m with the mesh and the thickness.", "The cut breaks 20.7 Sc–Te (3.03 to 3.04 Å) and 13.8 Sc–Sc (3.43 Å) bonds per nm², for the two new faces together.", "The slab is bare and stoichiometric. A learned potential (PET-OMat) chose its cut and starting positions, from which r²SCAN relaxed it. A reconstruction may have been missed, and no other thickness was tried.", "The values leave out spin–orbit coupling."], "caution": "The crystal's structure or ground state is in some doubt; see the notes after the results.", "values": {"surface_energy_J_per_m2": 0.83, "work_function_eV": 3.36, "tensile_surface_stress_averaged_over_directions_N_per_m": -0.4, "outer_atoms_move_out_from_slab_middle_A": {"Sc": -0.31}}, "structure": {"cell": {"a": 7.75, "c": 3.747}, "sites": [["Sc", "3f", 0.3918, 0, 0], ["Sc", "3g", 0.7632, 0, 0.5], ["Ni", "1a", 0, 0, 0], ["Te", "2d", "1/3", "2/3", 0.5]], "relaxed_in": "r²SCAN", "starting_structure": "a calculated one from the Materials Project", "slab": {"atoms": 18, "thickness_A": 13.4, "surface_cell": {"a": 3.75, "b": 7.75, "gamma": 90.0}}}, "ground_state": {"method": "r²SCAN", "program": "dft", "energy_above_hull_meV_per_atom": 0, "magnetic_order": "ferromagnetic", "kind_of_order_is_decided_in_this_method": false}, "notes_on_the_results": {"notes": ["The remaining notes are on the crystal's structure and ground state.", "The magnetic order is undecided, since the lowest states are too close to rank with confidence. DFT often gives a metal weak moments that the real one lacks, so this one's may not be real."]}, "run_times": {"this_property": ["The learned potential PET-OMat, first guess at the structure, which DFT may not use (9 atoms): 8 s on 4 vCPUs (Intel Xeon).", "The learned potential PET-OMat, screening and relaxations of candidate slabs, 3 runs (at most 96 atoms): from 24 s (1 face) to 3.0 min (9 faces) on 16 vCPUs, summing to 4.3 min.", "r²SCAN relaxation in a fixed cell (18 atoms, 50 k-points, spin-polarised, cell with vacuum, 5 steps): 13 min on 4 vCPUs (Intel Xeon Platinum 8259CL).", "r²SCAN relaxation in a fixed cell, 3 runs (27 atoms, spin-polarised, cell with vacuum): from 82 s (25 k-points, 5 steps) to 3.1 min (30 k-points, 4 steps) on 16 vCPUs (AMD EPYC), summing to 7.2 min.", "r²SCAN single point, 5 runs (spin-polarised): from 35 s (9 atoms, 882 k-points) to 3.6 min (18 atoms, 105 k-points, cell with vacuum) on 16 vCPUs, summing to 11 min.", "r²SCAN single point, 2 runs (9 atoms, spin-polarised): 11 min (1,050 k-points) and 30 min (1,275 k-points) on 4 vCPUs (Intel Xeon 6975P-C).", "Together these used 9.7 vCPU-hours.", "These runs were for 4 cuts of its faces together."]}}